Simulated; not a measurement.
{"formula": "RbDy2CuSe4", "space_group": "Cmcm", "property": "electric field gradients and quadrupole couplings", "method": {"name": "r²SCAN+rVV10", "program": "our DFT code", "known_error": "In our tests on 74 crystals, 83 quadrupole couplings of various elements lay typically 10% from the measured ones, and within 25% four times in five, though small ones can be far off."}, "notes": ["The gradients are for atoms at rest. Vzz is the tensor's principal value of largest size. A coupling is the size of eQVzz/h, for the isotope's tabulated quadrupole moment Q (Stone, IAEA, INDC(NDS)-0833, 2021). A site's number counts its element's sites in the structure's order.", "Any hyperfine field from the 4f moments of Dy is left out.", "The remaining notes are on the crystal's structure and ground state.", "Dy is calculated as trivalent, with its 4f electrons held in the core, so their moment and levels are left out. Its PAW file is pslibrary's, regenerated with an added f projector that was set by agreement with VASP.", "r²SCAN+rVV10 puts Cu's and Ag's filled d levels too high, so such a compound's gap is typically 0.6 to 1.1 eV too narrow, and can close."], "caution": "Some of these results are doubtful; see the notes after them.", "structure": {"cell": {"a": 4.098, "b": 14.102, "c": 14.247}, "sites": [["Rb", "4c", 0, 0.1102, 0.25], ["Dy", "8f", 0, 0.3657, 0.0635], ["Cu", "4c", 0, 0.837, 0.25], ["Se", "4a", 0, 0, 0], ["Se", "4c", 0, 0.4302, 0.25], ["Se", "8f", 0, 0.2632, 0.6102]], "relaxed_in": "r²SCAN+rVV10", "starting_structure": "a measured one from the Crystallography Open Database"}, "values": {"sites": {"Rb": {"Vzz_1e21_V_per_m2": -1.38, "asymmetry": 0.73, "isotope": "87Rb", "quadrupole_coupling_size_MHz": 4.46, "highest_NQR_line_MHz": 2.42}, "Dy": {"Vzz_1e21_V_per_m2": null}, "Cu": {"Vzz_1e21_V_per_m2": -2.58, "asymmetry": 0.96, "Vzz_axis": "along a", "isotope": "63Cu", "quadrupole_coupling_size_MHz": 13.7, "highest_NQR_line_MHz": 7.83}, "Se1": {"Vzz_1e21_V_per_m2": -5.46, "asymmetry": 0.6}, "Se2": {"Vzz_1e21_V_per_m2": 9.58, "asymmetry": 0.26}, "Se3": {"Vzz_1e21_V_per_m2": 7.9, "asymmetry": 0.18}}}, "ground_state": {"method": "r²SCAN+rVV10", "program": "our DFT code", "energy_above_hull_meV_per_atom": 0, "magnetic_order_without_4f_moments": "none"}, "notes_on_the_results": {"notes": ["In 10²¹ V/m², Vzz comes out as +1.56 (asymmetry 0.26) at Dy. That isn't given as a value, since the 4f electrons are frozen as a round shell, which leaves out their own gradient.", "By Löwdin's projections, Cu's d orbitals hold 9.80 electrons, and dxy + dx²−y² − (dxz + dyz)/2 − dz² is −0.02, with z along the axis of Vzz. These counts move charge from anions to cations, so they compare only between sites with like neighbours, and to about 0.03 electron. A positive imbalance makes Vzz more positive, but uneven p orbitals, which aren't counted, often outweigh it.", "Where the asymmetry is near 1, Vzz's sign and axis say little."]}, "run_times": {"this_property": ["Our DFT code, r²SCAN+rVV10 single point with electric field gradients (16 atoms, 96 k-points): 19 s on 16 vCPUs (AMD EPYC).", "Our DFT code, r²SCAN+rVV10 single point (16 atoms, 96 k-points): 18 s on 16 vCPUs (AMD EPYC).", "Together these used 9.9 vCPU-minutes."]}}